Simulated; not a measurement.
{"formula": "InN", "space_group": "P6_3mc", "property": "barrier to an ion's migration", "of": {"ion": "N", "charge": -3, "mechanism": "vacancy", "path": "the easiest that leads in all three directions"}, "method": {"name": "r²SCAN in a supercell, on paths from nudged elastic bands in the learned potential PET-MAD", "program": "The DFT code, with UPET 0.3.1 and ASE 3.30 for the paths"}, "notes": ["The barrier is the least energy, above the lowest form of one isolated vacancy, at which the hops that were found join into one network in three directions. The energy to make the vacancy, its binding to other defects, and zero-point motion are left out.", "The potential's own values come from structures that the learned potential PET-MAD relaxed and DFT didn't. The potential was trained on r²SCAN, and has no notion of charge.", "The search follows a limited number of forms and hops, and can miss a lower path.", "Fixed settings of the search for hops, unless a run says otherwise: BFGS relaxes the defect's forms to 0.015 eV/Å or for 150 steps, whichever comes first. A band starts with 5 to 9 images between its ends, and has springs of 1 eV/Å² and the improved tangent. FIRE moves it to 0.3 eV/Å or for 25 steps, and then, with its top image climbing and looser limits for the others, to 0.04 eV/Å or for 80 steps. A band that passes a resting place is split there. A top image that hasn't settled is then moved on its own, by BFGS. A hop is given up if its ends relax to other places, if over 0.12 eV/Å is left on its top image, or if an atom jumps over 2.2 Å between images. In a larger cell BFGS relaxes each form and saddle to 0.01 eV/Å or for 110 steps, with a saddle kept from moving along its band. Any band still running 120 minutes into the search is stopped, and so is any relaxation at 180 minutes.", "Fixed settings of DFT's correction of a hop: it takes up to 10 quasi-Newton steps, which start from the potential's force constants and move no atom over 0.2 Å. They end once the next is predicted to change the energy by under 0.02 eV, or 0.06 after the last that is allowed, and that change is added. A saddle whose first forces reach 0.15 eV/Å (rms) is also tested by a step off it."], "caution": "Some of these results are doubtful; see the notes after them.", "structure": {"cell": {"a": 3.548, "c": 5.722}, "sites": [["In", "2b", "1/3", "2/3", 0], ["N", "2b", "1/3", "2/3", 0.3794]], "relaxed_in": "r²SCAN", "starting_structure": "a measured one from the Crystallography Open Database"}, "values": {"barrier_in_all_three_directions_eV": 2.27, "hops_calculated_in_DFT": [{"between": "two N sites", "length_Å": 3.52, "saddle_above_the_lowest_form_eV": 2.27}], "neighbours_of_the_moving_ion": {"at_the_limiting_saddle": "3 In at 2.02 to 2.33 Å and 3 N at 2.78 to 3.25 Å", "nearest_other_atom_there": "In at 2.85 Å", "nearest_In_there_had_they_not_moved": "1.74 to 2.56 Å", "nearest_In_when_it_is_on_its_lattice_site": "4 at 2.16 Å"}, "by_the_learned_potential_alone": {"barrier_in_all_three_directions_without_size_correction_eV": 3.53, "energies_along_the_limiting_hop_without_size_correction_eV": [0.0, 0.36, 1.26, 1.98, 2.95, 3.53, 2.37, 0.56, 0.01], "limiting_hop_bows_by_Å": 0.5}}, "ground_state": {"method": "r²SCAN", "program": "dft", "energy_above_hull_meV_per_atom": 0, "magnetic_order": "none"}, "notes_on_the_results": {"notes": ["The supercell has 48 atoms and repeats every 9.1 Å, with the crystal's lattice held. The vacancy is made by removing N³⁻, against a uniform background charge, so no polaron goes with it. The crystal's gap is too narrow to tell whether the vacancy keeps that charge, or passes some of it to the bands.", "The barrier isn't corrected for the strain between the defect and its periodic copies, which is often worth 0.1 eV. The potential's correction, from a cell of 192 atoms (15.3 Å), wasn't applied, since the potential is too far from r²SCAN here. By a sum over point charges, the charge's interaction with its copies makes the barrier too high by about 2.0 eV divided by the static permittivity, which wasn't calculated.", "On the potential's vacancy and saddle, r²SCAN found forces of 0.52 eV/Å (rms). Relaxing them in r²SCAN moved atoms by up to 0.57 Å. That took 4 steps for the vacancy and 4 steps for the saddle.", "No barrier is given for the easiest path, since DFT didn't settle the saddle in 10 steps from the learned potential's structure.", "The potential's own barrier is rough, as any over 3 eV is, since a potential learns few cells that are so squeezed.", "In the supercell the potential has 2.92 eV for the saddle that limits its own easiest path, and on the same structures, with no atom moved, a second potential, PET-OMat, has 2.27 eV.", "The remaining notes are on the crystal's structure and ground state.", "In r²SCAN, a gap as narrow as this crystal's is often half the real one, or less."]}, "run_times": {"this_property": ["The learned potential PET-MAD, relaxations and nudged elastic bands for a vacancy's hops (47 atoms, at least 3 paths, minima and saddles relaxed again with 191 atoms): 2.4 min on 16 vCPUs (AMD EPYC).", "The learned potential PET-MAD, finite-difference Hessian to precondition DFT's steps, 2 runs (47 atoms): 27 to 28 s each on 4 vCPUs (AMD EPYC).", "r²SCAN single point, 11 runs (47 atoms, 80 k-points, charged cell): 32 s to 1.7 min each on 16 vCPUs, summing to 13 min.", "Together these used 4.1 vCPU-hours."]}}